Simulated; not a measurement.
{"material": "amorphous Hf₅₁Si₃₈Al₁₁ oxide", "nominal_atomic_percent": {"Al": 3.74, "Hf": 17.32, "O": 66.04, "Si": 12.9}, "how_its_cells_were_made": "The learned potential PET-MAD-S 1.6 cooled 6 melts of about 101 atoms (starting temperature 4100 to 4500 K) at 91 to 99 K/ps, with its pressure corrected to DFT's, to 45% of their starting temperature, and then to 300 K in a few ps. VASP, in r²SCAN+rVV10 without spin, then relaxed each glass's atoms and volume at 0 K. Springs kept the hot anions from pairing. So fast a quench leaves more disorder than a real glass has, and the composition may really crystallise or unmix.", "cells": 6, "density": {"method": "The volume that VASP's r²SCAN+rVV10 gave after the learned potential's quench.", "known_error": "It was 4% from the measured density (root mean square) in 45 oxide glasses and dense films.", "g_per_cm3": 6.0}, "thermal_conductivity": {"method": "Calculated by the harmonic theory of Allen and Feldman, in r²SCAN+rVV10 without spin, by our plane-wave PAW DFT code. That relaxed each cell's atoms again at its volume, to 0.003 eV/Å, and found its force constants by perturbation theory, at 500 eV and Γ. They were interpolated to 4×4×4 wavevectors, with the long-ranged forces of the Born charges. A mode's diffusivity sums its couplings to the others by the heat flux, and we gave that sum's delta function a Gaussian's standard deviation of 1.3 meV, which is four spacings of the lower half of the modes. The modes have Bose–Einstein statistics, and the structure is frozen at every temperature. Anharmonicity, the long free paths of sound waves, any electrons' heat and a film's interfaces are left out.", "known_error": "It usually reads low, and it failed its check on films. For about 55 bulk oxide glasses at room temperature, it gave a median 0.8 of the measured value, and 0.65 to 1.1 for eight in ten. About a quarter of those were measured as diffusivities, which we multiplied by our own heat capacities. For 19 oxide and nitride films the median was 0.8 too, but that range was 0.5 to 1.6, and it predicted the changes between one laboratory's films no better than assuming none. In–Zn and In–Ga–Zn oxides read 0.45 to 0.75, and no oxide of Hf or Zr could be checked. Other temperatures are nearly unchecked, and the cold values can be much lower still, as Si₃N₄'s was at 100 K.", "numerical_tests": "In tests on three to fourteen oxide cells each, other k-points, a higher cutoff or HSE06 moved the value at 300 K by under 2%. Twice the atoms moved Al₂O₃'s by 2%, and SiO₂'s by −1 ± 8%. VASP's force constants, with our own sum, agreed within 3% in two cells.", "at_300_k_w_per_m_k": 0.679, "its_standard_error_over_the_cells": 0.02, "by_cell_at_300_k_w_per_m_k": {"1": 0.654, "2": 0.713, "3": 0.742, "4": 0.685, "5": 0.636, "6": 0.642}, "thermal_diffusivity_at_300_k_mm2_per_s": 0.307, "by_temperature_w_per_m_k": {"100 K": 0.341, "150 K": 0.466, "200 K": 0.558, "250 K": 0.627, "300 K": 0.679, "400 K": 0.748, "500 K": 0.789, "600 K": 0.816}}, "minimum_thermal_conductivity": {"method": "Cahill and Pohl's formula, for comparison, with the speeds of sound from Voigt's averages of VASP's r²SCAN+rVV10 elastic constants. For those a learned potential proposed how the ions follow a strain.", "known_error": "For about 75 oxides and nitrides, the value at 300 K was a median 1.0 times the measured one, and 0.7 to 1.6 for eight in ten. Such cells' Young's moduli average about a fifth under the measured ones, so the speeds are probably a tenth low.", "longitudinal_and_transverse_speeds_km_per_s": [4.69, 2.58], "at_300_k_w_per_m_k": 0.91, "at_high_temperature_w_per_m_k": 1.0}, "thermodynamics": {"method": "Our harmonic sums over the same r²SCAN+rVV10 modes of our DFT code, at constant volume.", "known_error": "They weren't checked against measurements. They leave out anharmonicity, expansion, the glass transition and the configurational entropy.", "heat_capacity_j_per_g_k": {"100 K": 0.146, "150 K": 0.221, "200 K": 0.282, "250 K": 0.33, "300 K": 0.368, "400 K": 0.422, "500 K": 0.455, "600 K": 0.477}, "vibrational_entropy_at_300_k_j_per_k_and_mole_of_atoms": 17.5, "zero_point_energy_mev_per_atom": 83.7}, "vibrations": {"method": "Our sums over the same harmonic r²SCAN+rVV10 modes and Allen–Feldman diffusivities of our DFT code, with the cells pooled. A participation ratio is 1 where all atoms share a mode's energy equally.", "known_error": "They weren't checked against measurements. In four cells of various glasses, VASP's wavenumbers agreed within about 5 cm⁻¹ (root mean square). So small a cell describes the lowest band poorly, and overstates a localised mode's participation ratio.", "columns": ["per cent of the modes", "their mean diffusivity in mm²/s", "per cent of the conductivity at 300 K", "their mean participation ratio at Γ", "per cent of the infrared intensity at Γ, by the Born charges of every cell"], "by_wavenumber_per_cm": {"0 to 100": [8.3, 0.56, 22.0, 0.2, 0.5], "100 to 200": [15.6, 0.354, 25.3, 0.31, 2.9], "200 to 300": [14.1, 0.288, 17.1, 0.38, 7.6], "300 to 400": [13.0, 0.253, 12.5, 0.36, 10.4], "400 to 500": [11.7, 0.248, 9.6, 0.34, 13.4], "500 to 600": [10.1, 0.219, 6.1, 0.28, 11.9], "600 to 700": [6.2, 0.229, 3.2, 0.21, 8.8], "700 to 800": [5.0, 0.185, 1.7, 0.16, 7.9], "800 to 900": [4.6, 0.121, 0.8, 0.12, 10.2], "900 to 1000": [5.3, 0.159, 0.9, 0.12, 10.8], "1000 to 1100": [4.3, 0.179, 0.6, 0.1, 11.0], "1100 to 1200": [1.8, 0.193, 0.2, 0.06, 4.6]}}, "dielectric_response": {"method": "Perturbation theory in r²SCAN+rVV10 by our DFT code, on a shifted 2×2×2 mesh, with the ions' part from the harmonic modes at Γ. One soft mode can dominate that part in a cell, so these are medians over every cell.", "known_error": "These weren't themselves checked against measurements. In 356 oxide cells both constants were a median 2% above those of a method in VASP, whose static constant erred by about 25% against measured oxides. That one was 1.6 to 1.8 times too high for five of nine films with much La or Zr, and only 0.4 to 0.6 of the four highest measured constants, those of Nb₂O₅, SrTa₂O₆, LaLuO₃ and a bismuth borate.", "electronic_dielectric_constant": 3.31, "static_dielectric_constant": 10.7, "mean_born_charges_e": {"Al": 2.93, "Hf": 4.71, "O": -2.07, "Si": 3.47}}, "run_times": ["r²SCAN+rVV10 relaxation, perturbation theory with a field and Allen–Feldman sums in our DFT code, 6 runs (98 to 103 atoms): 601 to 1,371 s each on 16 vCPUs (AMD EPYC, Intel Xeon)."]}